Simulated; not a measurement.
{"property": "hyperfine couplings of a paramagnetic defect, as ESR and ENDOR would see them", "host": "wurtzite GaN", "formula": "GaN", "defect": "Mn on a site of Ga next to Sc on a site of Ga", "symbol": "Mn_Ga–Sc_Ga", "charge": 1, "spin_S": "3/2", "method": "Every coupling is calculated by DFT, and not measured, in the plane-wave PAW program VASP 6.6.1 (a patched build), with the tensors as in Szász, Hornos, Marsman and Gali (Phys. Rev. B 88, 075202). Each is under its method's name: the screened hybrid HSE06; DD-PBE0, an unscreened hybrid with a share of 1/ε∞ = 0.184 of exact exchange (with ε∞ from r²SCAN in our DFT code); the meta-GGA r²SCAN; or the GGA PBEsol. With less exact exchange a trapped carrier tends to spread further. The cell has 156 sites, on r²SCAN's lattice from our DFT code, with the Γ point alone, a cutoff of 405 eV and the PAW files Ga_d_GW, Mn_pv, N and Sc_sv. The starting structure and the spin came from an earlier search over sites, shapes and spins, in r²SCAN and HSE06 in our DFT code. HSE06 relaxed it at that spin, aiming at forces under 0.05 eV/Å. Each method was then made self-consistent at that one structure and spin, from HSE06's orbitals. To show the one k-point's error, which is probably smaller in the hybrids, PBEsol was also run on a 2×2×2 Monkhorst–Pack mesh. The contact term includes VASP's perturbative term for the core's polarisation at Mn, N and Sc, which VASP finds with a GGA's potential in every method. It leaves out the frozen core's polarisation at Ga. No zero-field splitting is given, since this method can't give one for spins on heavier atoms or on separate anions. The calculation is scalar-relativistic, with no spin–orbit coupling, and so has no g shift and no orbital term. It has no vibrations either. Nuclear spins, moments and abundances are from EasySpin's table, after Stone (IAEA INDC(NDS)-0658 and 0650).", "lab_check": "For transition-metal guests' own nuclei, the method missed its check against 28 measured couplings: HSE06's median error in a coupling's size was 39%, with 8 within 30%. DD-PBE0's was 39%, r²SCAN's 51% and PBEsol's 48%. Even the 16 d³ and d⁵ ions of V to Fe, which have little orbital moment, were all too small in size in HSE06, by 30 to 57%. The 5 d⁷ and d⁸ ions of Co, Ni and Cu, whose orbital term is left out, were all too large, by 15 to 216%. For nuclei other than transition-metal guests' own, the method passed its check against 73 measured couplings of 45 centres: HSE06's median error in a coupling's size was 7%, with 65 within 30%. DD-PBE0's was 7%, r²SCAN's 10% and PBEsol's 19%. HSE06's median error in 16 measured quadrupole couplings' sizes was 8%, and 58 of 71 centres had the point group of their source's model. Signs weren't checked, and many of the measured values were read from abstracts or from others' tables. Another 8 measured centres have no finished calculation.", "known_error": "In tests in HSE06 on a few centres, the largest coupling of the atom with the most spin changed by up to 7% in a cell twice as large (5 centres, in SiC, AlN, Si₃N₄ and HfO₂), by up to 3% with a higher cutoff and finer grids (9 centres), and by under 1% when relaxed further (10). In the first two of those tests, weaker couplings changed by up to 11% and 6%. All of those were at the Γ point. For five more centres in smaller cells of InGaZnO₄, In₂O₃ and ZnO, three of them at a mean-value point, the higher cutoff and finer grids changed none by over 4%. In narrower gaps the spin reaches further, and the errors are larger: for Se⁺ in Si, in PBEsol, 512 sites on a mesh changed the nearest Si's coupling by about 20%, and a weaker one by over a factor of two. Each PAW file was tested on a few small radicals or free ions, against all-electron X2C in PySCF in the same functional, with the coupling's operator by our own code. Each isotope below has VASP's error in a for the worst test with s-like spin, and for the worst with pure p or d spin, whose a comes from polarisation alone, where there was such a test. Those errors are percentages of the all-electron HSE06 value, and a positive one lies on the side away from zero. With p or d spin, much of r²SCAN's and PBEsol's difference from HSE06 in a is this error in the core's treatment, so b and the atoms' spins compare the functionals more fairly. The field gradients weren't tested in that way. Quadrupole couplings of B, Zn, Ga, Ge and In may be somewhat off. Searching 61 defects again, with three times the random moves, found a lower state at 7 of their 183 stable charges (4%).", "definitions": "Couplings are for H = S·A·I, with the state's whole spin S, and include the sign of the isotope's magnetic moment. The isotropic part a is the contact term. The axial part b is half of the dipolar principal value of largest size, so an axial tensor has a + 2b along its axis and a − b across it. At g = 2, 28.0 MHz splits a line by 1 mT. Vzz is the electric field gradient's principal value of largest size, and η is |Vxx − Vyy|/|Vzz|. In the methods other than HSE06, b and Vzz are from the principal values whose axes lie nearest to HSE06's. An atom's spin is the net spin, in electrons, of all the space that is nearer to it than to any other atom, so a vacancy's is shared among its neighbours. The parts by angular momentum are those within its PAW sphere, which misses much of a diffuse orbital and can take in some of a neighbour's. Places are in Å from the defect's middle. They and the axes are in the Cartesian frame of the primitive cell below. A small v is a vacancy.", "notes": ["Spin lies in the d shell of Mn. Except in high-spin d⁵ and octahedral d³, the missing orbital term can change its couplings by up to a factor of three, or even their sign."], "structure_in_HSE06": {"in_words": "One Mn lies on a 4-fold site of Ga, with 4 N at 1.85 to 1.96 Å. One Sc lies on a 4-fold site of Ga, with 4 N at 2.04 to 2.12 Å. Those two atoms are 3.16 Å apart.", "atoms_as_element_x_y_z_spin": ["Mn 0.00 -0.92 -1.28 3.07", "Sc 0.00 0.92 1.28 0.01", "N 0.01 -1.07 0.57 -0.05", "N -1.54 -1.80 -1.85 -0.09", "N 1.54 -1.82 -1.84 -0.09", "N -0.02 0.95 -1.85 0.08", "N 1.68 1.92 0.68 0.00", "N -1.68 1.92 0.68 0.00", "N 0.00 0.94 3.35 0.00"]}, "spin_on_all_atoms_by_element": {"HSE06": {"Ga": 0.1, "Mn": 3.07, "N": -0.17, "Sc": 0.01}, "DD-PBE0": {"Ga": 0.1, "Mn": 2.95, "N": -0.06, "Sc": 0.01}, "r²SCAN": {"Ga": 0.12, "Mn": 2.85, "N": 0.02, "Sc": 0.01}, "PBEsol": {"Ga": 0.14, "Mn": 2.66, "N": 0.19, "Sc": 0.02}, "PBEsol on the mesh": {"Ga": 0.14, "Mn": 2.65, "N": 0.19, "Sc": 0.02}}, "isotopes": {"⁵⁵Mn": {"I": "5/2", "γ/2π_MHz/T": 10.529, "Q_barn": 0.33, "natural_abundance_percent": 100.0, "tests_on_radicals": {"with pure d spin": {"all_electron_a_in_HSE06_MHz": -291, "VASP's_error_percent": {"HSE06": -9, "r²SCAN": 13, "PBEsol": 0}}}}, "⁴⁵Sc": {"I": "7/2", "γ/2π_MHz/T": 10.359, "Q_barn": -0.22, "natural_abundance_percent": 100.0, "tests_on_radicals": {"with pure d spin": {"all_electron_a_in_HSE06_MHz": -230, "VASP's_error_percent": {"HSE06": 3, "r²SCAN": -24, "PBEsol": 4}}, "with s-like spin": {"all_electron_a_in_HSE06_MHz": 1569, "VASP's_error_percent": {"HSE06": -4, "r²SCAN": 1, "PBEsol": -4}}, "VASP's_error_in_b_in_HSE06_percent": 13}}, "⁶⁹Ga": {"I": "3/2", "γ/2π_MHz/T": 10.248, "Q_barn": 0.171, "natural_abundance_percent": 60.108, "tests_on_radicals": {"with s-like spin": {"all_electron_a_in_HSE06_MHz": 1783, "VASP's_error_percent": {"HSE06": -1, "r²SCAN": -3, "PBEsol": 0}}, "with pure p spin": {"all_electron_a_in_HSE06_MHz": -310, "VASP's_error_percent": {"HSE06": 22, "r²SCAN": 31, "PBEsol": 5}}, "VASP's_error_in_b_in_HSE06_percent": -2}}, "¹⁴N": {"I": "1", "γ/2π_MHz/T": 3.078, "Q_barn": 0.02044, "natural_abundance_percent": 99.632, "tests_on_radicals": {"with s-like spin": {"all_electron_a_in_HSE06_MHz": 127, "VASP's_error_percent": {"HSE06": 2, "r²SCAN": 13, "PBEsol": 5}}, "with pure p spin": {"all_electron_a_in_HSE06_MHz": 26.2, "VASP's_error_percent": {"HSE06": 6, "r²SCAN": 67, "PBEsol": 22}}, "VASP's_error_in_b_in_HSE06_percent": 3}}}, "about_the_shells": "No symmetry was imposed on the runs. The approximate point group has those of the crystal's operations that keep the nearby atoms within 0.07 Å (0.2 Å in a flexible network, if its bonds match), and the main spins and their couplings within 15%, in HSE06 or on a mesh if one was run. Spins and tensors are averaged over it, since the supercell and its k-point often have less symmetry than the defect. Where they split like nuclei by more than that, the group found is too low. A shell is the nuclei of one element that lie about as far from the defect's middle and whose principal values match within about 5% of the largest, by symmetry or by chance. Its values are their mean, and its place, neighbours and axis are those of one of them. Only the defect's own atoms, those with the most spin and the most strongly coupled are given, and none that lies nearly as close to the defect's image in the next cell. The values are for one frozen structure, whose spin can be gathered on fewer atoms than ESR finds. A real centre that hops or tunnels between like distortions shows their average, and one on another of the host's sites may differ.", "approximate_point_group": "Cs", "shells": [{"nucleus": "⁵⁵Mn", "count": 1, "role": "the defect's own and the one with the most spin in HSE06", "place_Å": "0.00 -0.92 -1.28", "neighbours": "4 N at 1.85 to 1.96 Å", "spin_on_each_atom": {"HSE06": 3.07, "DD-PBE0": 2.954, "r²SCAN": 2.851, "PBEsol": 2.659, "PBEsol on the mesh": 2.654}, "spin_in_its_sphere_in_HSE06": {"s": 0.021, "p": 0.02, "d": 2.982}, "isotropic_a_MHz": {"HSE06": -89.3, "DD-PBE0": -90.5, "r²SCAN": -69.4, "PBEsol": -85.5, "PBEsol on the mesh": -85.1}, "core's_part_of_a_in_HSE06_MHz": -252, "axial_b_MHz": {"HSE06": 29.1, "DD-PBE0": 28.9, "r²SCAN": 26.7, "PBEsol": 26.4, "PBEsol on the mesh": 26.0}, "principal_values_in_HSE06_MHz": [-135, -102, -31.1], "axis_of_b_in_HSE06": "0.00 0.96 -0.29", "quadrupole_coupling_eQVzz/h_MHz": {"HSE06": -82.3, "DD-PBE0": -80.6, "r²SCAN": -74.2, "PBEsol": -70.8, "PBEsol on the mesh": -70.2}, "η_in_HSE06": 0.28}, {"nucleus": "⁴⁵Sc", "count": 1, "role": "the defect's own", "place_Å": "0.00 0.92 1.28", "from_the_nearest_atom_with_the_most_spin_Å": 3.16, "neighbours": "4 N at 2.04 to 2.12 Å", "spin_on_each_atom": {"HSE06": 0.005, "DD-PBE0": 0.007, "r²SCAN": 0.011, "PBEsol": 0.016, "PBEsol on the mesh": 0.016}, "spin_in_its_sphere_in_HSE06": {"s": 0.001, "d": 0.007}, "isotropic_a_MHz": {"HSE06": 2.34, "DD-PBE0": 2.75, "r²SCAN": 3.41, "PBEsol": 3.92, "PBEsol on the mesh": 4.31}, "core's_part_of_a_in_HSE06_MHz": -0.33, "axial_b_MHz": {"HSE06": 0.68, "DD-PBE0": 0.65, "r²SCAN": 0.6, "PBEsol": 0.62, "PBEsol on the mesh": 0.6}, "principal_values_in_HSE06_MHz": [3.7, 2.28, 1.05], "quadrupole_coupling_eQVzz/h_MHz": {"HSE06": 6.02, "DD-PBE0": 6.02, "r²SCAN": 5.94, "PBEsol": 6.05, "PBEsol on the mesh": 6.09}, "η_in_HSE06": 0.92}, {"nucleus": "⁶⁹Ga", "count": 2, "place_Å": "1.59 -3.70 -1.22", "from_the_nearest_atom_with_the_most_spin_Å": 3.19, "neighbours": "4 N at 1.93 to 1.97 Å", "spin_on_each_atom": {"HSE06": 0.013, "DD-PBE0": 0.013, "r²SCAN": 0.015, "PBEsol": 0.016, "PBEsol on the mesh": 0.016}, "spin_in_its_sphere_in_HSE06": {"s": 0.005, "p": 0.009, "d": 0.001}, "isotropic_a_MHz": {"HSE06": 28.0, "DD-PBE0": 28.5, "r²SCAN": 32.4, "PBEsol": 33.5, "PBEsol on the mesh": 35.6}, "axial_b_MHz": {"HSE06": 1.97, "DD-PBE0": 2.05, "r²SCAN": 2.15, "PBEsol": 2.26, "PBEsol on the mesh": 2.24}, "principal_values_in_HSE06_MHz": [31.9, 26.3, 25.7], "axis_of_b_in_HSE06": "-0.03 0.95 -0.31", "quadrupole_coupling_eQVzz/h_MHz": {"HSE06": 13.4, "DD-PBE0": 13.3, "r²SCAN": 12.7, "PBEsol": 12.9, "PBEsol on the mesh": 12.8}, "η_in_HSE06": 0.31}, {"nucleus": "⁶⁹Ga", "count": 2, "place_Å": "-1.58 -1.80 -3.86", "from_the_nearest_atom_with_the_most_spin_Å": 3.15, "neighbours": "4 N at 1.93 to 2.01 Å", "spin_on_each_atom": {"HSE06": 0.006, "DD-PBE0": 0.007, "r²SCAN": 0.008, "PBEsol": 0.009, "PBEsol on the mesh": 0.009}, "spin_in_its_sphere_in_HSE06": {"s": 0.003, "p": 0.005, "d": -0.001}, "isotropic_a_MHz": {"HSE06": 20.7, "DD-PBE0": 20.6, "r²SCAN": 23.2, "PBEsol": 23.2, "PBEsol on the mesh": 23.7}, "axial_b_MHz": {"HSE06": 1.24, "DD-PBE0": 1.32, "r²SCAN": 1.41, "PBEsol": 1.63, "PBEsol on the mesh": 1.63}, "principal_values_in_HSE06_MHz": [23.2, 19.5, 19.5], "axis_of_b_in_HSE06": "0.28 0.19 0.94", "quadrupole_coupling_eQVzz/h_MHz": {"HSE06": 21.5, "DD-PBE0": 21.3, "r²SCAN": 20.6, "PBEsol": 20.3, "PBEsol on the mesh": 20.4}, "η_in_HSE06": 0.03}, {"nucleus": "⁶⁹Ga", "count": 2, "place_Å": "1.63 -1.88 1.35", "from_the_nearest_atom_with_the_most_spin_Å": 3.24, "neighbours": "4 N at 1.92 to 1.97 Å", "spin_on_each_atom": {"HSE06": 0.011, "DD-PBE0": 0.011, "r²SCAN": 0.013, "PBEsol": 0.015, "PBEsol on the mesh": 0.015}, "spin_in_its_sphere_in_HSE06": {"s": 0.003, "p": 0.007}, "isotropic_a_MHz": {"HSE06": 19.4, "DD-PBE0": 19.3, "r²SCAN": 22.2, "PBEsol": 22.2, "PBEsol on the mesh": 22.4}, "axial_b_MHz": {"HSE06": 1.61, "DD-PBE0": 1.72, "r²SCAN": 1.85, "PBEsol": 2.08, "PBEsol on the mesh": 2.07}, "principal_values_in_HSE06_MHz": [22.6, 18.0, 17.6], "axis_of_b_in_HSE06": "0.83 -0.37 0.41", "quadrupole_coupling_eQVzz/h_MHz": {"HSE06": 16.0, "DD-PBE0": 16.0, "r²SCAN": 15.4, "PBEsol": 15.7, "PBEsol on the mesh": 15.7}, "η_in_HSE06": 0.63}, {"nucleus": "⁶⁹Ga", "count": 2, "place_Å": "-3.19 -0.86 -1.22", "from_the_nearest_atom_with_the_most_spin_Å": 3.2, "neighbours": "4 N at 1.93 to 2.01 Å", "spin_on_each_atom": {"HSE06": 0.006, "DD-PBE0": 0.007, "r²SCAN": 0.008, "PBEsol": 0.009, "PBEsol on the mesh": 0.009}, "spin_in_its_sphere_in_HSE06": {"s": 0.003, "p": 0.004, "d": -0.001}, "isotropic_a_MHz": {"HSE06": 20.2, "DD-PBE0": 19.7, "r²SCAN": 22.0, "PBEsol": 20.8, "PBEsol on the mesh": 21.3}, "axial_b_MHz": {"HSE06": 0.93, "DD-PBE0": 1.01, "r²SCAN": 1.12, "PBEsol": 1.27, "PBEsol on the mesh": 1.27}, "principal_values_in_HSE06_MHz": [22.0, 19.3, 19.2], "axis_of_b_in_HSE06": "0.96 -0.21 -0.21", "quadrupole_coupling_eQVzz/h_MHz": {"HSE06": 19.6, "DD-PBE0": 19.4, "r²SCAN": 18.7, "PBEsol": 18.7, "PBEsol on the mesh": 18.6}, "η_in_HSE06": 0.17}, {"nucleus": "⁶⁹Ga", "count": 2, "place_Å": "1.62 1.90 -1.26", "from_the_nearest_atom_with_the_most_spin_Å": 3.25, "neighbours": "4 N at 1.93 to 1.98 Å", "spin_on_each_atom": {"HSE06": 0.005, "DD-PBE0": 0.006, "r²SCAN": 0.006, "PBEsol": 0.008, "PBEsol on the mesh": 0.008}, "spin_in_its_sphere_in_HSE06": {"s": 0.002, "p": 0.002, "d": 0.002}, "isotropic_a_MHz": {"HSE06": 10.7, "DD-PBE0": 11.1, "r²SCAN": 11.8, "PBEsol": 14.3, "PBEsol on the mesh": 15.4}, "axial_b_MHz": {"HSE06": 0.63, "DD-PBE0": 0.67, "r²SCAN": 0.65, "PBEsol": 0.81, "PBEsol on the mesh": 0.79}, "principal_values_in_HSE06_MHz": [12.0, 10.4, 9.77], "axis_of_b_in_HSE06": "0.65 0.74 0.15", "quadrupole_coupling_eQVzz/h_MHz": {"HSE06": 8.45, "DD-PBE0": 8.57, "r²SCAN": 8.5, "PBEsol": 8.64, "PBEsol on the mesh": 8.55}, "η_in_HSE06": 0.99}, {"nucleus": "¹⁴N", "count": 1, "place_Å": "-0.02 0.95 -1.85", "from_the_nearest_atom_with_the_most_spin_Å": 1.96, "neighbours": "1 Mn at 1.96 Å and 3 Ga at 1.97 to 1.98 Å", "spin_on_each_atom": {"HSE06": 0.079, "DD-PBE0": 0.087, "r²SCAN": 0.096, "PBEsol": 0.103, "PBEsol on the mesh": 0.101}, "spin_in_its_sphere_in_HSE06": {"s": 0.007, "p": 0.036}, "isotropic_a_MHz": {"HSE06": 7.67, "DD-PBE0": 7.63, "r²SCAN": 8.91, "PBEsol": 6.65, "PBEsol on the mesh": 7.02}, "core's_part_of_a_in_HSE06_MHz": -0.91, "axial_b_MHz": {"HSE06": 1.67, "DD-PBE0": 1.69, "r²SCAN": 1.76, "PBEsol": 1.53, "PBEsol on the mesh": 1.45}, "principal_values_in_HSE06_MHz": [11.0, 6.04, 5.95], "axis_of_b_in_HSE06": "0.00 0.90 -0.44", "quadrupole_coupling_eQVzz/h_MHz": {"HSE06": -1.42, "DD-PBE0": -1.37, "r²SCAN": -1.37, "PBEsol": -1.19, "PBEsol on the mesh": -1.14}, "η_in_HSE06": 0.07}], "agreement_between_methods": {"about": "Each is against HSE06. The overlap is 1 − Σ|s − s′|/Σ(|s| + |s′|) over all atoms, and is 1 where their spins are the same. The counts and the mean are over the shells above that have a principal value of 5 MHz or more in HSE06, and the mean is of the changes' sizes, in the principal value whose axis lies nearest to that of HSE06's largest.", "DD-PBE0": {"overlap_of_the_atoms'_spins": 0.97, "shells_with_the_same_sign_of_a": "7 of 7", "same_strongest_shell": true, "mean_change_in_the_largest_principal_value_percent": 2}, "r²SCAN": {"overlap_of_the_atoms'_spins": 0.93, "shells_with_the_same_sign_of_a": "7 of 7", "same_strongest_shell": true, "mean_change_in_the_largest_principal_value_percent": 13}, "PBEsol": {"overlap_of_the_atoms'_spins": 0.88, "shells_with_the_same_sign_of_a": "7 of 7", "same_strongest_shell": true, "mean_change_in_the_largest_principal_value_percent": 14}}, "host_crystal": {"space_group": "P6_3mc", "primitive_cell_Å": ["3.1839 0.0000 0.0000", "-1.5920 2.7574 0.0000", "0.0000 0.0000 5.1846"], "supercell_matrix": [[3, -1, 1], [-2, -3, 2], [1, -2, -2]], "nearest_image_Å": 12.6}, "run_times": ["a rough start in PBEsol or PBEsol+U, an HSE06 relaxation, and the couplings in HSE06 and then in the three other methods, and in PBEsol on a mesh, in VASP (156 atoms): 12,496 s on 32 vCPUs (AMD EPYC)."]}